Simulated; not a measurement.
{"formula": "HfFe6Si6", "space_group": "P6/mmm", "property": "relaxed structure and formation energy", "method": {"name": "r²SCAN", "program": "dft", "known_error": "On magnetic metals in our tests, it missed measured formation enthalpies by 0.08 eV per atom and volumes by 2% on average. Its competing phases and elements may have used any of our builds. Put on one zero, their energies agreed within 0.13 meV per atom in nine of ten, but about one magnetic run in fifty ended in another state."}, "notes": ["A learned potential took the relaxation's first steps, and DFT finished it. No distortion of lower symmetry was looked for, except any that an order of spins or orbitals brings, so the crystal may be unstable against one.", "The values with spin–orbit coupling rest on a further run, with no atom moved and the spins started along c. All the others leave it out.", "The hull is built from a list of measured and predicted phases of these elements, in the same method. Most of those were relaxed by a learned potential and then loosely by DFT, which in a few left the potential's cell as it was.", "In our tests the cohesive energies of 22 transition metals missed by 0.4 eV per atom on average, and a compound carries its elements' errors in proportion.", "The states at the Fermi level are averaged over about 0.1 eV.", "A label such as Si1 counts that element's sites, in the structure's order.", "The formation energy is relative to hcp Hf, ferromagnetic bcc Fe and diamond Si.", "Our list of phases has no other structure of this formula, so none was compared.", "r²SCAN puts the magnetic metals Cr, Fe and Co too low in energy beside many of their compounds, so one that has been made can seem unstable, most of all where that element is among its competing phases. In our tests, the formation energies of CoSb, Co₂P, Zr₂Co, HfCo₂, FeGe, FeSi and Cr₃Si lay about 0.1 to 0.2 eV per atom above measured ones, but those of Pt's alloys with Cr or Fe (CrPt₃, FePt, FePt₃ and Fe₃Pt) lay about as far below.", "r²SCAN can give a metal moments that are too large, or that the real one lacks, and can choose the wrong order."], "structure": {"cell": {"a": 4.894, "c": 7.833}, "sites": [["Hf", "1a", 0, 0, 0], ["Fe", "6i", 0.5, 0, 0.2509], ["Si", "2c", "1/3", "2/3", 0], ["Si", "2d", "1/3", "2/3", 0.5], ["Si", "2e", 0, 0, 0.3459]], "relaxed_in": "r²SCAN", "before_relaxation": {"source": "a guess, made by putting other elements into another crystal's structure, and relaxing or resizing it with learned potentials", "space_group": "P6/mmm", "cell": {"a": 4.871, "c": 7.827}, "sites": [["Hf", "1a", 0, 0, 0], ["Fe", "6i", 0.5, 0, 0.2495], ["Si", "2c", "1/3", "2/3", 0], ["Si", "2d", "1/3", "2/3", 0.5], ["Si", "2e", 0, 0, 0.3481]]}}, "values": {"formation_energy_eV_per_atom": -0.368, "energy_above_hull_meV_per_atom": 7, "cohesive_energy_eV_per_atom": 5.17, "band_gap_eV": 0.0, "states_at_fermi_level_per_eV_per_atom": 0.35, "unenhanced_sommerfeld_coefficient_mJ_per_K2_per_mol_of_atoms": 0.82, "density_g_per_cm3": 6.97, "volume_Å3_per_atom": 12.5, "magnetic_order": "antiferromagnetic", "kind_of_order_is_decided_in_this_method": true, "net_moment_μB_per_formula_unit": 0.0, "formation_energy_with_spin_orbit_eV_per_atom": -0.368, "band_gap_with_spin_orbit_eV": 0.0, "states_at_fermi_level_with_spin_orbit_per_eV_per_atom": 0.35, "dimensions_of_bonding": 3, "is_polar": false, "nearest_neighbours_Å": {"Fe–Si": 2.41, "Si–Si": 2.41, "Hf–Si": 2.71}, "neighbours": {"Hf": "8 Si (2 at 2.71 and 6 at 2.83 Å) and 12 Fe at 3.14 Å", "Fe": "6 Si (2 at 2.41, 2 at 2.42 and 2 at 2.56 Å), 4 Fe at 2.45 Å and 2 Hf at 3.14 Å [distorted icosahedron]", "Si1": "6 Fe at 2.42 Å, 3 Hf at 2.83 Å and 3 Si at 2.83 Å", "Si2": "6 Fe at 2.41 Å and 3 Si at 2.83 Å", "Si3": "1 Si at 2.41 Å, 6 Fe at 2.56 Å and 1 Hf at 2.71 Å"}, "lowest_mixture_of_other_formulas": [{"formula": "FeSi", "space_group": "P2_13", "share_of_atoms": 0.615, "formation_energy_eV_per_atom": -0.276, "structure_is_from": "the Materials Project"}, {"formula": "HfFe2Si2", "space_group": "Pbcm", "share_of_atoms": 0.385, "formation_energy_eV_per_atom": -0.535, "structure_is_from": "the Materials Project"}], "energy_above_that_mixture_meV_per_atom": 7}, "notes_on_the_results": {"notes": ["The relaxed crystal is itself among the listed phases, one built by analogy with a form of HfFe₆Ge₆."]}, "run_times": {"relaxation_and_ground_state": ["The learned potential PET-OMat, first guess at the structure, which DFT may not use (13 atoms): 11 s on 4 vCPUs (AMD EPYC).", "r²SCAN single point, 9 runs (13 atoms): from 10 s (245 k-points, light settings) to 26 s (294 k-points, spin-polarised, light settings) on 4 vCPUs (Intel Xeon), summing to 3.0 min.", "r²SCAN single point, 16 runs (spin-polarised): from 8 s to 81 s (both of those: 13 atoms, 245 k-points, light settings) on 16 vCPUs, summing to 6.8 min.", "r²SCAN relaxation, 3 runs (spin-polarised): from 24 s (13 atoms, 320 k-points, 6 steps) to 2.4 min (26 atoms, 192 k-points, 8 steps) on 16 vCPUs (Intel Xeon), summing to 3.3 min.", "r²SCAN single point with band energies (13 atoms, 700 k-points, bands at 138 k-points, spin-polarised): 39 s on 16 vCPUs (Intel Xeon).", "r²SCAN single point with density of states (13 atoms, 144 k-points, 1,152-point k-mesh for the density of states, spin-polarised): 21 s on 16 vCPUs (Intel Xeon).", "r²SCAN+SOC single point with density of states (13 atoms, 144 k-points, 1,152-point k-mesh for the density of states): 26 s on 16 vCPUs (AMD EPYC).", "Together these used 3.3 vCPU-hours."]}}